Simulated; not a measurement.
{"formula": "Y2Cr3O12", "space_group": "Fddd", "property": "infrared spectrum", "method": {"name": "r²SCAN, from the harmonic vibrations at Γ and the Born charges", "program": "dft", "known_error": "In our tests of r²SCAN on 200 measured infrared and Raman lines of 41 crystals, half of the frequencies were within 1.6% and nine in ten within 7%, soft ones worst, but no intensity was compared with a measurement."}, "notes": ["By symmetry, the optical modes are 11Ag + 12B1g + 14B2g + 14B3g, seen in Raman spectra alone; 11B1u + 13B2u + 13B3u, seen in infrared spectra alone; and 11Au, seen in neither.", "Only a few kinds of bond are examined in naming a mode's motion, so it may also stretch others.", "The lines are at their harmonic, transverse frequencies. Stability away from Γ wasn't calculated. Intensities are areas, averaged over directions and for a mole of the formula as it's written. A relative one has the largest as 100, and is null where symmetry forbids the line. Brackets give the direction of the field that is absorbed. Only the main shares of the kinetic energy are given.", "The remaining notes are on the crystal's structure and ground state.", "The gap in r²SCAN is typically 20 to 30% too narrow, by our tests."], "caution": "The crystal's structure or ground state is in some doubt; see the notes after the results.", "structure": {"origin_choice": 2, "cell": {"a": 6.214, "b": 10.085, "c": 30.185}, "sites": [["Y", "16g", 0.125, 0.125, 0.2949], ["Cr", "8a", 0.125, 0.125, 0.125], ["Cr", "16g", 0.125, 0.125, 0.4607], ["O", "32h", 0.0246, 0.2808, 0.3434], ["O", "32h", 0.0349, 0.2867, 0.6807], ["O", "32h", 0.0451, 0.2837, 0.0092]], "relaxed_in": "r²SCAN", "starting_structure": "a calculated one from the Materials Project"}, "values": {"infrared_active_lines": 37, "strongest_line_cm-1": 870, "its_intensity_km_per_mol": 2599, "total_intensity_km_per_mol": 13450, "highest_polar_longitudinal_frequency_cm-1": 1041, "lines": [{"frequency_cm-1": 40, "symmetry": "B3u (∥ a)", "relative_intensity": 0, "raman_active": false, "kinetic_energy": "O 98%", "motion": "turns CrO₄ groups"}, {"frequency_cm-1": 44, "symmetry": "B2u (∥ b)", "relative_intensity": 0, "raman_active": false, "kinetic_energy": "Y 38%, O 38%, Cr 24%"}, {"frequency_cm-1": 68, "symmetry": "B3u (∥ a)", "relative_intensity": 0, "raman_active": false, "kinetic_energy": "O 40%, Cr 31%, Y 29%", "motion": "shifts CrO₄ groups"}, {"frequency_cm-1": 73, "symmetry": "B3g", "relative_intensity": null, "raman_active": true, "kinetic_energy": "O 42%, Cr 35%, Y 23%", "motion": "shifts CrO₄ groups"}, {"frequency_cm-1": 81, "symmetry": "B2g", "relative_intensity": null, "raman_active": true, "kinetic_energy": "O 45%, Y 30%, Cr 25%"}, {"frequency_cm-1": 86, "symmetry": "B3g", "relative_intensity": null, "raman_active": true, "kinetic_energy": "O 97%", "motion": "turns CrO₄ groups"}, {"frequency_cm-1": 90, "symmetry": "Au", "relative_intensity": null, "raman_active": false, "kinetic_energy": "O 40%, Cr 35%, Y 26%", "motion": "shifts CrO₄ groups"}, {"frequency_cm-1": 91, "symmetry": "B2u (∥ b)", "relative_intensity": 0, "raman_active": false, "kinetic_energy": "O 87%", "motion": "turns CrO₄ groups"}, {"frequency_cm-1": 99, "symmetry": "B1g", "relative_intensity": null, "raman_active": true, "kinetic_energy": "O 59%, Cr 24%, Y 17%"}, {"frequency_cm-1": 103, "symmetry": "B2g", "relative_intensity": null, "raman_active": true, "kinetic_energy": "O 62%, Cr 22%, Y 15%"}, {"frequency_cm-1": 109, "symmetry": "B3g", "relative_intensity": null, "raman_active": true, "kinetic_energy": "O 41%, Cr 31%, Y 28%", "motion": "shifts CrO₄ groups"}, {"frequency_cm-1": 115, "symmetry": "B2u (∥ b)", "relative_intensity": 0, "raman_active": false, "kinetic_energy": "O 89%", "motion": "turns CrO₄ groups"}, {"frequency_cm-1": 116, "symmetry": "B3u (∥ a)", "relative_intensity": 1, "raman_active": false, "kinetic_energy": "O 50%, Cr 41%", "motion": "shifts CrO₄ groups"}, {"frequency_cm-1": 118, "symmetry": "B2g", "relative_intensity": null, "raman_active": true, "kinetic_energy": "Y 50%, O 44%"}, {"frequency_cm-1": 120, "symmetry": "B1u (∥ c)", "relative_intensity": 0, "raman_active": false, "kinetic_energy": "O 86%", "motion": "turns CrO₄ groups"}, {"frequency_cm-1": 126, "symmetry": "B1g", "relative_intensity": null, "raman_active": true, "kinetic_energy": "O 55%, Y 39%"}, {"frequency_cm-1": 135, "symmetry": "Ag", "relative_intensity": null, "raman_active": true, "kinetic_energy": "O 55%, Cr 42%", "motion": "shifts CrO₄ groups"}, {"frequency_cm-1": 137, "symmetry": "B3u (∥ a)", "relative_intensity": 0, "raman_active": false, "kinetic_energy": "O 95%", "motion": "turns CrO₄ groups"}, {"frequency_cm-1": 145, "symmetry": "B2g", "relative_intensity": null, "raman_active": true, "kinetic_energy": "O 61%, Y 26%"}, {"frequency_cm-1": 146, "symmetry": "B1g", "relative_intensity": null, "raman_active": true, "kinetic_energy": "O 58%, Cr 38%", "motion": "shifts CrO₄ groups"}, {"frequency_cm-1": 148, "symmetry": "B2u (∥ b)", "relative_intensity": 6, "raman_active": false, "kinetic_energy": "O 41%, Y 37%, Cr 22%"}, {"frequency_cm-1": 150, "symmetry": "B3g", "relative_intensity": null, "raman_active": true, "kinetic_energy": "O 62%, Y 33%"}, {"frequency_cm-1": 166, "symmetry": "B2g", "relative_intensity": null, "raman_active": true, "kinetic_energy": "O 70%, Cr 18%"}, {"frequency_cm-1": 167, "symmetry": "B1u (∥ c)", "relative_intensity": 10, "raman_active": false, "kinetic_energy": "Y 40%, O 35%, Cr 24%"}, {"frequency_cm-1": 167, "symmetry": "B3g", "relative_intensity": null, "raman_active": true, "kinetic_energy": "Y 57%, O 37%"}, {"frequency_cm-1": 167, "symmetry": "Ag", "relative_intensity": null, "raman_active": true, "kinetic_energy": "Y 66%, O 32%"}, {"frequency_cm-1": 169, "symmetry": "B3g", "relative_intensity": null, "raman_active": true, "kinetic_energy": "O 60%, Cr 22%, Y 19%"}, {"frequency_cm-1": 175, "symmetry": "B3u (∥ a)", "relative_intensity": 5, "raman_active": false, "kinetic_energy": "Y 68%, O 22%"}, {"frequency_cm-1": 199, "symmetry": "B2u (∥ b)", "relative_intensity": 5, "raman_active": false, "kinetic_energy": "O 59%, Y 32%", "motion": "stretches Y–O"}, {"frequency_cm-1": 202, "symmetry": "B2g", "relative_intensity": null, "raman_active": true, "kinetic_energy": "O 90%", "motion": "turns CrO₄ groups"}, {"frequency_cm-1": 203, "symmetry": "B3u (∥ a)", "relative_intensity": 32, "raman_active": false, "kinetic_energy": "O 58%, Y 35%", "motion": "stretches Y–O"}, {"frequency_cm-1": 205, "symmetry": "B3g", "relative_intensity": null, "raman_active": true, "kinetic_energy": "O 81%", "motion": "turns CrO₄ groups"}, {"frequency_cm-1": 205, "symmetry": "Au", "relative_intensity": null, "raman_active": false, "kinetic_energy": "O 51%, Y 38%"}, {"frequency_cm-1": 211, "symmetry": "B1g", "relative_intensity": null, "raman_active": true, "kinetic_energy": "O 90%", "motion": "turns CrO₄ groups"}, {"frequency_cm-1": 218, "symmetry": "Ag", "relative_intensity": null, "raman_active": true, "kinetic_energy": "O 62%, Y 29%", "motion": "stretches Y–O"}, {"frequency_cm-1": 221, "symmetry": "B2g", "relative_intensity": null, "raman_active": true, "kinetic_energy": "O 46%, Y 28%, Cr 26%", "motion": "shifts CrO₄ groups"}, {"frequency_cm-1": 227, "symmetry": "B1u (∥ c)", "relative_intensity": 4, "raman_active": false, "kinetic_energy": "O 81%, Cr 17%", "motion": "turns CrO₄ groups"}, {"frequency_cm-1": 230, "symmetry": "B3g", "relative_intensity": null, "raman_active": true, "kinetic_energy": "O 45%, Cr 28%, Y 27%", "motion": "shifts CrO₄ groups"}, {"frequency_cm-1": 239, "symmetry": "B1u (∥ c)", "relative_intensity": 11, "raman_active": false, "kinetic_energy": "O 73%, Y 23%", "motion": "stretches Y–O"}, {"frequency_cm-1": 240, "symmetry": "B2u (∥ b)", "relative_intensity": 15, "raman_active": false, "kinetic_energy": "O 65%, Y 27%", "motion": "stretches Y–O"}, {"frequency_cm-1": 240, "symmetry": "Au", "relative_intensity": null, "raman_active": false, "kinetic_energy": "O 60%, Y 30%", "motion": "stretches Y–O"}, {"frequency_cm-1": 245, "symmetry": "B2u (∥ b)", "relative_intensity": 2, "raman_active": false, "kinetic_energy": "O 61%, Y 25%", "motion": "stretches Y–O"}, {"frequency_cm-1": 246, "symmetry": "B3u (∥ a)", "relative_intensity": 13, "raman_active": false, "kinetic_energy": "O 74%, Y 19%", "motion": "turns CrO₄ groups"}, {"frequency_cm-1": 250, "symmetry": "B2g", "relative_intensity": null, "raman_active": true, "kinetic_energy": "O 50%, Y 31%, Cr 19%", "motion": "stretches Y–O"}, {"frequency_cm-1": 272, "symmetry": "B1g", "relative_intensity": null, "raman_active": true, "kinetic_energy": "O 46%, Y 37%, Cr 17%"}, {"frequency_cm-1": 310, "symmetry": "Ag", "relative_intensity": null, "raman_active": true, "kinetic_energy": "O 100%", "motion": "bends CrO₄ groups"}, {"frequency_cm-1": 313, "symmetry": "B1g", "relative_intensity": null, "raman_active": true, "kinetic_energy": "O 98%", "motion": "bends CrO₄ groups"}, {"frequency_cm-1": 330, "symmetry": "Au", "relative_intensity": null, "raman_active": false, "kinetic_energy": "O 96%", "motion": "bends CrO₄ groups"}, {"frequency_cm-1": 337, "symmetry": "B1u (∥ c)", "relative_intensity": 0, "raman_active": false, "kinetic_energy": "O 91%", "motion": "bends CrO₄ groups"}, {"frequency_cm-1": 341, "symmetry": "Au", "relative_intensity": null, "raman_active": false, "kinetic_energy": "O 94%", "motion": "bends CrO₄ groups"}, {"frequency_cm-1": 345, "symmetry": "B3u (∥ a)", "relative_intensity": 0, "raman_active": false, "kinetic_energy": "O 78%, Cr 21%", "motion": "bends CrO₄ groups"}, {"frequency_cm-1": 348, "symmetry": "B2u (∥ b)", "relative_intensity": 0, "raman_active": false, "kinetic_energy": "O 79%, Cr 21%", "motion": "bends CrO₄ groups"}, {"frequency_cm-1": 350, "symmetry": "Ag", "relative_intensity": null, "raman_active": true, "kinetic_energy": "O 100%", "motion": "bends CrO₄ groups"}, {"frequency_cm-1": 354, "symmetry": "Ag", "relative_intensity": null, "raman_active": true, "kinetic_energy": "O 97%", "motion": "bends CrO₄ groups"}, {"frequency_cm-1": 361, "symmetry": "B1u (∥ c)", "relative_intensity": 0, "raman_active": false, "kinetic_energy": "O 91%", "motion": "bends CrO₄ groups"}, {"frequency_cm-1": 362, "symmetry": "Au", "relative_intensity": null, "raman_active": false, "kinetic_energy": "O 100%", "motion": "bends CrO₄ groups"}, {"frequency_cm-1": 367, "symmetry": "B2g", "relative_intensity": null, "raman_active": true, "kinetic_energy": "O 72%, Cr 28%", "motion": "bends CrO₄ groups"}, {"frequency_cm-1": 374, "symmetry": "Au", "relative_intensity": null, "raman_active": false, "kinetic_energy": "O 93%", "motion": "bends CrO₄ groups"}, {"frequency_cm-1": 377, "symmetry": "B2u (∥ b)", "relative_intensity": 0, "raman_active": false, "kinetic_energy": "O 74%, Cr 26%", "motion": "bends CrO₄ groups"}, {"frequency_cm-1": 378, "symmetry": "B3g", "relative_intensity": null, "raman_active": true, "kinetic_energy": "O 76%, Cr 23%", "motion": "bends CrO₄ groups"}, {"frequency_cm-1": 378, "symmetry": "B1g", "relative_intensity": null, "raman_active": true, "kinetic_energy": "O 77%, Cr 23%", "motion": "bends CrO₄ groups"}, {"frequency_cm-1": 384, "symmetry": "B1u (∥ c)", "relative_intensity": 0, "raman_active": false, "kinetic_energy": "O 77%, Cr 23%", "motion": "bends CrO₄ groups"}, {"frequency_cm-1": 397, "symmetry": "B2g", "relative_intensity": null, "raman_active": true, "kinetic_energy": "O 82%, Cr 17%", "motion": "bends CrO₄ groups"}, {"frequency_cm-1": 399, "symmetry": "Ag", "relative_intensity": null, "raman_active": true, "kinetic_energy": "O 86%", "motion": "bends CrO₄ groups"}, {"frequency_cm-1": 402, "symmetry": "B1g", "relative_intensity": null, "raman_active": true, "kinetic_energy": "O 84%, Cr 16%", "motion": "bends CrO₄ groups"}, {"frequency_cm-1": 403, "symmetry": "B3u (∥ a)", "relative_intensity": 0, "raman_active": false, "kinetic_energy": "O 75%, Cr 23%", "motion": "bends CrO₄ groups"}, {"frequency_cm-1": 410, "symmetry": "B3g", "relative_intensity": null, "raman_active": true, "kinetic_energy": "O 80%, Cr 18%", "motion": "bends CrO₄ groups"}, {"frequency_cm-1": 418, "symmetry": "Ag", "relative_intensity": null, "raman_active": true, "kinetic_energy": "O 98%", "motion": "bends CrO₄ groups"}, {"frequency_cm-1": 420, "symmetry": "B1g", "relative_intensity": null, "raman_active": true, "kinetic_energy": "O 94%", "motion": "bends CrO₄ groups"}, {"frequency_cm-1": 453, "symmetry": "Au", "relative_intensity": null, "raman_active": false, "kinetic_energy": "O 97%", "motion": "bends CrO₄ groups"}, {"frequency_cm-1": 456, "symmetry": "B1u (∥ c)", "relative_intensity": 0, "raman_active": false, "kinetic_energy": "O 93%", "motion": "bends CrO₄ groups"}, {"frequency_cm-1": 472, "symmetry": "B2u (∥ b)", "relative_intensity": 0, "raman_active": false, "kinetic_energy": "O 73%, Cr 26%", "motion": "bends CrO₄ groups"}, {"frequency_cm-1": 473, "symmetry": "B3u (∥ a)", "relative_intensity": 3, "raman_active": false, "kinetic_energy": "O 74%, Cr 25%", "motion": "bends CrO₄ groups"}, {"frequency_cm-1": 487, "symmetry": "B2g", "relative_intensity": null, "raman_active": true, "kinetic_energy": "O 78%, Cr 21%", "motion": "bends CrO₄ groups"}, {"frequency_cm-1": 488, "symmetry": "B3g", "relative_intensity": null, "raman_active": true, "kinetic_energy": "O 78%, Cr 21%", "motion": "bends CrO₄ groups"}, {"frequency_cm-1": 847, "symmetry": "B2u (∥ b)", "relative_intensity": 76, "raman_active": false, "kinetic_energy": "O 66%, Cr 34%", "motion": "stretches Cr–O antisymmetrically"}, {"frequency_cm-1": 849, "symmetry": "B3u (∥ a)", "relative_intensity": 39, "raman_active": false, "kinetic_energy": "O 65%, Cr 34%", "motion": "stretches Cr–O antisymmetrically"}, {"frequency_cm-1": 870, "symmetry": "B2g", "relative_intensity": null, "raman_active": true, "kinetic_energy": "O 69%, Cr 30%", "motion": "stretches Cr–O antisymmetrically"}, {"frequency_cm-1": 870, "symmetry": "B1u (∥ c)", "relative_intensity": 100, "raman_active": false, "kinetic_energy": "O 80%, Cr 20%", "motion": "stretches Cr–O"}, {"frequency_cm-1": 870, "symmetry": "B3g", "relative_intensity": null, "raman_active": true, "kinetic_energy": "O 69%, Cr 31%", "motion": "stretches Cr–O antisymmetrically"}, {"frequency_cm-1": 897, "symmetry": "B3u (∥ a)", "relative_intensity": 37, "raman_active": false, "kinetic_energy": "O 67%, Cr 33%", "motion": "stretches Cr–O antisymmetrically"}, {"frequency_cm-1": 900, "symmetry": "B3g", "relative_intensity": null, "raman_active": true, "kinetic_energy": "O 67%, Cr 33%", "motion": "stretches Cr–O antisymmetrically"}, {"frequency_cm-1": 900, "symmetry": "B1g", "relative_intensity": null, "raman_active": true, "kinetic_energy": "O 88%", "motion": "stretches Cr–O"}, {"frequency_cm-1": 902, "symmetry": "Ag", "relative_intensity": null, "raman_active": true, "kinetic_energy": "O 90%", "motion": "stretches Cr–O"}, {"frequency_cm-1": 908, "symmetry": "B2u (∥ b)", "relative_intensity": 59, "raman_active": false, "kinetic_energy": "O 66%, Cr 34%", "motion": "stretches Cr–O antisymmetrically"}, {"frequency_cm-1": 911, "symmetry": "B2g", "relative_intensity": null, "raman_active": true, "kinetic_energy": "O 65%, Cr 34%", "motion": "stretches Cr–O antisymmetrically"}, {"frequency_cm-1": 916, "symmetry": "Au", "relative_intensity": null, "raman_active": false, "kinetic_energy": "O 97%", "motion": "stretches Cr–O"}, {"frequency_cm-1": 947, "symmetry": "B1u (∥ c)", "relative_intensity": 34, "raman_active": false, "kinetic_energy": "O 87%", "motion": "stretches Cr–O"}, {"frequency_cm-1": 968, "symmetry": "Ag", "relative_intensity": null, "raman_active": true, "kinetic_energy": "O 92%", "motion": "stretches Cr–O"}, {"frequency_cm-1": 969, "symmetry": "B1g", "relative_intensity": null, "raman_active": true, "kinetic_energy": "O 81%, Cr 18%", "motion": "stretches Cr–O"}, {"frequency_cm-1": 971, "symmetry": "Au", "relative_intensity": null, "raman_active": false, "kinetic_energy": "O 99%", "motion": "stretches Cr–O symmetrically"}, {"frequency_cm-1": 978, "symmetry": "Ag", "relative_intensity": null, "raman_active": true, "kinetic_energy": "O 87%", "motion": "stretches Cr–O"}, {"frequency_cm-1": 982, "symmetry": "B3u (∥ a)", "relative_intensity": 52, "raman_active": false, "kinetic_energy": "O 66%, Cr 34%", "motion": "stretches Cr–O antisymmetrically"}, {"frequency_cm-1": 984, "symmetry": "B3g", "relative_intensity": null, "raman_active": true, "kinetic_energy": "O 66%, Cr 34%", "motion": "stretches Cr–O antisymmetrically"}, {"frequency_cm-1": 988, "symmetry": "B2u (∥ b)", "relative_intensity": 5, "raman_active": false, "kinetic_energy": "O 66%, Cr 34%", "motion": "stretches Cr–O antisymmetrically"}, {"frequency_cm-1": 990, "symmetry": "B2g", "relative_intensity": null, "raman_active": true, "kinetic_energy": "O 66%, Cr 34%", "motion": "stretches Cr–O antisymmetrically"}, {"frequency_cm-1": 992, "symmetry": "Au", "relative_intensity": null, "raman_active": false, "kinetic_energy": "O 74%, Cr 26%", "motion": "stretches Cr–O antisymmetrically"}, {"frequency_cm-1": 992, "symmetry": "B1u (∥ c)", "relative_intensity": 3, "raman_active": false, "kinetic_energy": "O 72%, Cr 28%", "motion": "stretches Cr–O antisymmetrically"}, {"frequency_cm-1": 1024, "symmetry": "B1g", "relative_intensity": null, "raman_active": true, "kinetic_energy": "O 71%, Cr 29%", "motion": "stretches Cr–O antisymmetrically"}]}, "ground_state": {"method": "r²SCAN", "program": "dft", "energy_above_hull_meV_per_atom": 13, "magnetic_order": "none"}, "notes_on_the_results": {"notes": ["The Born charges, as means over directions and each element's atoms, are 4.68 for Y, 3.38 for Cr and −1.63 for O. A line's dipole needn't follow from the mean Born charges, since their principal values run from 2.70 to 4.36 for Cr and from −4.35 to −0.48 for O.", "The remaining notes are on the crystal's structure and ground state.", "The crystal lies 13 meV per atom above another structure of this formula, one built by analogy with a form of Y₂Mo₃O₁₂, in space group Pba2."]}, "run_times": {"this_property": ["r²SCAN DFPT Γ-point phonons, permittivity and Born charges with their ground state (34 atoms, 35 k-points, further k-points of its own for the field's response): 3.0 min on 16 vCPUs (Intel Xeon)."]}}